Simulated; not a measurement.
{"formula": "In7AlAs8", "space_group": "F-43m", "property": "surface energy and band edges", "of": {"face": "(1 1 1)", "terminations": ["4 In, with 3 As at 0.87 Å beneath it as cut", "4 As, with In3Al at 0.84 Å beneath it as cut"]}, "method": {"name": "r²SCAN+rVV10 on a slab", "program": "dft"}, "notes": ["The cut breaks 6.4 In–As (2.61 to 2.64 Å) bonds per nm², for the two new faces together.", "The slab's two sides differ, so its energy and stress are their means, and any pair of numbers is in the order of the terminations.", "The slab is bare and stoichiometric. A learned potential (PET-OMat) chose its cut."], "caution": "Some of these results are doubtful; see the notes after them.", "structure": {"cell": {"a": 12.055}, "sites": [["In", "4a", 0, 0, 0], ["In", "24g", 0.0007, 0.25, 0.25], ["Al", "4b", 0.5, 0.5, 0.5], ["As", "16e", 0.3804, 0.3804, 0.3804], ["As", "16e", 0.875, 0.875, 0.875]], "relaxed_in": "r²SCAN+rVV10", "starting_structure": "an ordered model of a disordered alloy, made by putting other elements into a structure from the Materials Project or the Crystallography Open Database and relaxing it with the learned potential PET-OMat", "slab": {"atoms": 48, "thickness_A": 20.9, "surface_cell": {"a": 8.52, "b": 8.52, "gamma": 120.0}}}, "values": {"mean_surface_energy_J_per_m2": null, "ionisation_energy_eV": null, "electron_affinity_eV": null}, "ground_state": {"method": "r²SCAN+rVV10", "program": "dft", "energy_above_hull_meV_per_atom": 8, "magnetic_order": "none"}, "notes_on_the_results": {"notes": ["As cut, the slab seems to have an electric field inside, from a polar cut or from charge that passes between its sides, and it wasn't relaxed. Another termination of this face needn't have one. Such a field tilts a slab's levels, and makes its energy depend on its thickness. So its figures are unreliable, and none is given as a value.", "The remaining notes are on the crystal's structure and ground state.", "In r²SCAN+rVV10, a gap as narrow as this crystal's is often half the real one, or less."], "on_the_method": {"known_error": "None applies, since it gives no value."}}, "run_times": {"this_property": ["The learned potential PET-OMat, first guess at the structure, which DFT may not use (16 atoms): 7 s on 4 vCPUs (AMD EPYC).", "The learned potential PET-OMat, screening and relaxations of candidate slabs, 4 runs (at most 128 atoms): from 92 s (1 face) to 3.8 min (7 faces) on 16 vCPUs (AMD EPYC), summing to 9.3 min.", "r²SCAN+rVV10 single point, 19 runs: from 21 s (32 atoms, 16 k-points, cell with vacuum) to 6.5 min (96 atoms, 28 k-points, cell with vacuum) on 16 vCPUs (AMD EPYC), summing to 40 min.", "r²SCAN+rVV10 single point, 5 runs: from 31 s (32 atoms, 4 k-points, cell with vacuum) to 52 s (16 atoms, 80 k-points) on 4 vCPUs (AMD EPYC), summing to 3.7 min.", "r²SCAN+rVV10 single point (160 atoms, 16 k-points, cell with vacuum): 11 min on 32 vCPUs (AMD EPYC).", "r²SCAN+rVV10 relaxation in a fixed cell, 4 runs (cell with vacuum): from 20 s (32 atoms, 9 k-points, 4 steps) to 1.7 min (80 atoms, 6 k-points, 5 steps) on 16 vCPUs (AMD EPYC), summing to 3.6 min.", "r²SCAN+rVV10 single point with band energies, 2 runs (cell with vacuum): 39 s (48 atoms, 16 k-points, bands at 11 k-points) and 3.3 min (80 atoms, 12 k-points, bands at 14 k-points) on 16 vCPUs (AMD EPYC).", "r²SCAN+rVV10 single point with band energies (16 atoms, 4×4×4 k-mesh, bands at 1 k-point): 15 s on 4 vCPUs (AMD EPYC).", "HSE06 single point (16 atoms, 4×4×4 k-mesh): 49 s on 16 vCPUs (AMD EPYC).", "HSE06 single point, 2 runs (4 k-points, cell with vacuum): 9.9 min (32 atoms) and 65 min (48 atoms) on 16 vCPUs (AMD EPYC).", "Together these used 41 vCPU-hours.", "These runs were for 6 cuts of its faces together."]}}